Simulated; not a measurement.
{"subject": "Diffusion of one Co adatom on Co(0001) with Sb in a quarter of its top layer", "series": ["Adatoms on Co(0001) with Sb in a quarter of its top layer, in which the adatom changes", "Co adatoms on Co(0001), with a solute in a quarter of its top layer, in which the solute changes"], "substrate": "The cell has Co₆₀Sb₄ and one adatom, in 10.06 × 10.06 Å at 60°, and is 22.0 Å high. It was cut from the hcp crystal (a = 2.516 Å in RPBE, and r²SCAN+rVV10's c/a of 1.626), with close-packed rows along x, and its lowest 32 atoms are held. The added element's arrangement is a chosen model, p(2×2), and wasn't compared with others, such as mixed, clustered or misfitted ones. In RPBE the slab's moments of over 0.3 μB are all parallel. The clean slab was relaxed in each semilocal method, also from one random shake, which found nothing lower by over 0.02 eV. No other reconstruction was tried, whatever the real face does.", "method": {"RPBE": "Plane-wave PAW in the DFT code, with a cutoff of 420 eV (the middle of a smooth one), 3 × 3 k-points centred on Γ, Gaussian smearing of 0.15 eV extrapolated to zero, and a dipole correction. Spin is collinear, with a free moment. Each site and saddle is converged to 0.03 eV/Å on DFT's own forces, and each saddle's DFT curvature along its path is negative or nearly zero, unless a doubt says otherwise. Forces had an SCF tolerance of 1e-6 eV an atom, which is looser than the default. Each energy had the default, and the program's search for lower electronic states. In a magnetic slab that search keeps the order of the slab's moments.", "r²SCAN+rVV10": "Converged in the same way at its own lattice constant (-2.1%), with a cutoff of 510 eV. RPBE's points didn't give its barriers, so it had a search of its own, from those paths.", "search": "The learned potential PET-OMat-S v1.0.0, corrected to this case's 26 RPBE points, proposed the structures. From 9 unlike places it found 3 sites and traced 1 path between sites, and 5 exchanges with one surface atom, of which DFT followed the lowest if it came within about 0.6 eV of the hops. Every energy here is DFT's, but which sites a saddle joins, and the stability of each point in other directions, rest on that corrected potential.", "left_out": "The energies have no zero-point or thermal part, and no spin–orbit coupling. The cell is neutral, and the surface has no defects but those named."}, "known_errors": ["No measurement on a strained, capped, alloyed or partly covered metal was compared. Against 87 measured barriers on flat faces, mostly of metals, r²SCAN+rVV10's median error is 26% (0.08 eV), more often too high than too low, which misses our mark of 20%. Between cases that share an adatom or a substrate and differ by over 0.1 eV, it has the right order in 169 of 186 pairs, with a mean error of 47% of the mean difference. The measurements have errors too, and those of different laboratories sometimes differ severalfold. On the 67 that all three have, the median errors are 25% in r²SCAN+rVV10, 26% in PBEsol and 19% in RPBE.", "Against 26 measured adsorption energies of metal atoms, nearly all on metals, r²SCAN+rVV10's median error is 26% (0.53 eV; always guessing the measured median gives 15%), and it binds too strongly in 21. That misses our mark of 10%.", "A harder search from other starts, begun on another potential, was made for 24 random cases of this sort. It changed none of 31 barriers by over 0.03 eV, and 2 more had a value in only one of the searches. Rearranged structures are only met by chance, and it met one over 0.1 eV below the usual search's lowest in 1 of those cases. In one its lowest site was 1.6 eV (20%) higher.", "In 15 random cases on flat metals, two more layers with a finer k-mesh and more vacuum changed barriers by a mean of 0.01 eV (2% of their mean size) and at most 0.03 eV, and adsorption energies by a mean of 0.04 eV (1% or less of their mean size) and at most 0.14 eV. In 1 case the larger cell gave no barrier. In one more the two cells' lowest sites were unlike structures, 2.8 eV apart.", "In 11 random cases on flat metals, a wider cell changed barriers by a mean of 0.01 eV (3% of their mean size) and at most 0.07 eV, and adsorption energies by a mean of 0.04 eV (1% of their mean size) and at most 0.11 eV. In one more the two cells' lowest sites were unlike structures, 1.1 eV apart."], "meanings": "An adsorption energy is from the clean slab and the free atom, and is negative where the atom binds. A barrier for hopping is the highest saddle on the lowest route that was found from the adatom's lowest site to a copy of it, less that site's energy. A structure counts as rearranged, and not as a site, if an atom of the slab has left its place, or if the adatom lies over 2 Å below where it would touch the slab from above (by covalent radii). In an exchange the adatom takes a surface atom's place, and that atom becomes the adatom. Its barrier also counts from the lowest site.", "doubts": ["Some of these results are doubtful; see the notes after them."], "energies_eV": {"barrier for hopping, in the easiest direction": {"RPBE": 0.454, "r²SCAN+rVV10": 0.4}, "barrier for exchange with a surface atom": {"RPBE": 0.639, "r²SCAN+rVV10": 0.847}, "adsorption energy": {"RPBE": -2.943, "r²SCAN+rVV10": -3.368}, "energy after an exchange, from the adatom's lowest site": {"RPBE": -1.425}, "adsorption energy in the rearranged structure": {"RPBE": -4.368}}, "rates_per_second": {"about": "At 25, 100, 250 and 400 °C, for crossing one copy of that saddle from the site that its barrier counts from, by transition-state theory with no tunnelling or recrossing. Every method takes RPBE's prefactors, which treat the adatom alone, on a held slab, as a quantum harmonic oscillator. The prefactors haven't been checked against measurements, and an error of 0.1 eV in a barrier changes a rate 49-fold at 25 °C and 5.6-fold at 400 °C.", "hopping, in the easiest direction": {"prefactor": "2.3e12, 2.3e12, 2.3e12, 2.3e12 (from vibrations of 3.0, 3.0 and 6.2 THz at the site, and 3.9 and 6.3 THz across the saddle)", "RPBE": "4.8e4, 1.7e6, 9.6e7, 9.1e8", "r²SCAN+rVV10": "3.9e5, 9.0e6, 3.2e8, 2.3e9"}, "exchange with a surface atom": {"prefactor": "2.3e12, 2.3e12, 2.3e12, 2.3e12 (assumed to be that for hopping in the easiest direction, so these rates may be tenfold off or more)", "RPBE": "3.6e1, 5.3e3, 1.6e6, 3.7e7", "r²SCAN+rVV10": "1.1e-2, 8.3e0, 1.6e4, 1.0e6"}}, "routes_in_RPBE": {"barrier for hopping, in the easiest direction": "Routes of this height span the whole plane. On the corrected potential one of them has 2 moves, of 2.9 and 2.9 Å, and advances by (5.0, 0.0) Å.", "barrier for exchange with a surface atom": "On the corrected potential the Sb atom that is pushed out ends 4.1 Å from where the adatom was."}, "sites_and_saddles_in_RPBE": {"lowest site": {"place": "an hcp hollow (above an atom of the second layer)", "nearest_neighbours_A": "3 Co at 2.31", "height_over_the_clean_slab's_outermost_atom_A": 0.79, "most_displaced_atom_of_the_slab": "Sb, by 0.16 Å", "adatom's_Bader_charge_e": 0.08, "adatom's_Hirshfeld_moment_muB_along_the_top_layer's": 1.97, "change_in_the_work_function_eV": -0.24, "atoms_around_the_adatom_A": "Co 0.00 0.00 0.00; Co 0.00 1.52 -1.74; Co 1.32 -0.76 -1.74; Co -1.32 -0.76 -1.74; Sb 2.50 1.44 -0.66; Sb -2.50 1.44 -0.66; Sb 0.00 -2.88 -0.66; Co 0.00 0.00 -3.70; Co 1.29 3.59 -1.75; Co 2.47 -2.91 -1.75; Co -1.29 3.59 -1.75; Co 3.76 -0.68 -1.75; Co -2.47 -2.91 -1.75; Co -3.76 -0.68 -1.75"}, "saddle of the hop": {"energy_over_the_lowest_site_eV": 0.454, "place": "the site atop an atom", "nearest_neighbours_A": "1 Co at 2.17, 2 Sb at 2.64", "height_over_the_clean_slab's_outermost_atom_A": 0.97, "most_displaced_atom_of_the_slab": "Sb, by 0.26 Å", "adatom's_Bader_charge_e": 0.13, "adatom's_Hirshfeld_moment_muB_along_the_top_layer's": 1.86, "change_in_the_work_function_eV": -0.22, "adatom's_rough_share_of_the_motion_along_the_path": 0.91, "atoms_around_the_adatom_A": "Co 0.00 0.00 0.00; Co -0.01 0.00 -2.17; Sb 1.29 -2.19 -0.72; Sb -1.25 2.21 -0.72; Co -1.17 -2.15 -1.84; Co -2.45 0.06 -1.84; Co 2.46 -0.05 -1.85; Co 1.18 2.16 -1.85"}, "saddle of the exchange": {"energy_over_the_lowest_site_eV": 0.639, "nearest_neighbours_A": "2 Co at 2.23, 1 Sb at 2.46", "height_over_the_clean_slab's_outermost_atom_A": 0.44, "most_displaced_atom_of_the_slab": "Sb, by 1.35 Å, with its neighbours 1 Co at 2.46, 2 Co at 2.56, 2 Co at 2.92 Å", "adatom's_Bader_charge_e": 0.04, "adatom's_Hirshfeld_moment_muB_along_the_top_layer's": 1.82, "change_in_the_work_function_eV": -0.04, "adatom's_rough_share_of_the_motion_along_the_path": 0.59, "atoms_around_the_adatom_A": "Co 0.00 0.00 0.00; Co 0.19 1.67 -1.47; Co 1.54 -0.67 -1.47; Sb -2.09 -1.21 0.41; Co -2.21 1.16 -1.27; Co -0.10 -2.50 -1.27; Co 0.02 0.01 -3.27; Co 2.63 1.52 -1.33; Sb 1.31 3.68 -0.27; Sb 3.85 -0.71 -0.28; Co -1.19 3.63 -1.38; Co 2.54 -2.85 -1.38; Co -3.81 -0.73 -1.42; Co -2.54 -2.94 -1.42; Co -2.46 0.00 -3.34; Co -1.23 -2.13 -3.34; Co -1.20 2.19 -3.37; Co 1.30 -2.13 -3.37"}, "end of the exchange": {"energy_over_the_lowest_site_eV": -1.425, "nearest_neighbours_A": "1 Co at 2.41, 2 Co at 2.43, 2 Co at 2.45, 2 Co at 2.47, 1 Sb at 2.49, 1 Co at 2.54, 1 Co at 2.55", "height_over_the_clean_slab's_outermost_atom_A": -0.98, "most_displaced_atom_of_the_slab": "Sb, by 1.69 Å, with its neighbours 1 Co at 2.49, 1 Co at 2.57, 1 Co at 2.58 Å", "place": "in the place of the atom that it pushed out", "adatom's_Bader_charge_e": -0.12, "adatom's_Hirshfeld_moment_muB_along_the_top_layer's": 1.39, "change_in_the_work_function_eV": 0.02, "atoms_around_the_adatom_A": "Co 0.00 0.00 0.00; Co 1.23 0.71 -1.95; Co -1.31 0.70 -1.92; Co -0.04 -1.48 -1.92; Co 2.45 -0.02 0.04; Co 1.21 2.13 0.03; Co -1.27 2.11 0.08; Co 1.19 -2.16 0.08; Sb -1.10 -0.66 2.14; Co -2.54 -0.02 0.10; Co -1.29 -2.20 0.09; Co -0.04 2.88 -1.93; Co 2.47 -1.48 -1.92; Co -2.54 -1.47 -1.92; Co -0.04 -0.02 -3.99"}, "other site 1": {"energy_over_the_lowest_site_eV": 0.067, "place": "an fcc hollow (above no atom of the second layer)", "nearest_neighbours_A": "1 Co at 2.31, 2 Co at 2.32", "height_over_the_clean_slab's_outermost_atom_A": 0.84, "most_displaced_atom_of_the_slab": "Sb, by 0.11 Å", "adatom's_Bader_charge_e": 0.1, "adatom's_Hirshfeld_moment_muB_along_the_top_layer's": 2.01, "change_in_the_work_function_eV": -0.28, "atoms_around_the_adatom_A": "Co 0.00 0.00 0.00; Co 1.30 0.75 -1.76; Co -1.30 0.75 -1.76; Co 0.00 -1.50 -1.76; Sb 0.00 2.89 -0.72; Sb 2.50 -1.45 -0.72; Sb -2.51 -1.45 -0.73; Co 0.00 1.47 -3.74; Co 1.28 -0.74 -3.74; Co -1.28 -0.74 -3.74"}}, "in_the_other_searches": {"r²SCAN+rVV10": {"lowest site": {"place": "an fcc hollow (above no atom of the second layer)", "nearest_neighbours_A": "2 Co at 2.35, 1 Co at 2.36, 2 Sb at 2.90, 1 Sb at 2.91", "size_of_the_adatom's_moment_muB": 2.08}, "saddle of the easiest hop": {"place": "the site atop an atom", "nearest_neighbours_A": "1 Co at 2.20, 2 Sb at 2.62", "size_of_the_adatom's_moment_muB": 2.08}}}, "clean_surface": {"work_function_eV": {"RPBE": 4.28, "r²SCAN+rVV10": 4.52}, "largest_Hirshfeld_moment_of_an_atom_muB": {"RPBE": 1.8, "r²SCAN+rVV10": 1.83}}, "free_atom": {"moment_muB": {"RPBE": 3.0, "r²SCAN+rVV10": 3.0}}, "notes_on_the_results": {"doubts": ["The search met a structure in which the atom has gone beneath the surface, or displaced or reacted with its atoms, and which is 1.43 eV lower in RPBE and 1.22 eV lower in r²SCAN+rVV10. So any barriers are those of a metastable adatom. In RPBE that structure is the exchange's end.", "For the saddle of the exchange and end of the exchange, the program warned in r²SCAN+rVV10 that it couldn't confirm the electronic state as the lowest."]}, "run_times": ["r²SCAN+rVV10 relaxation of a bulk metal in the DFT code (2 atoms): 14 s on 8 vCPUs (AMD EPYC).", "r²SCAN+rVV10 relaxation of a clean slab (64 atoms): 361 s on 16 vCPUs (AMD EPYC).", "RPBE relaxation of a bulk metal in the DFT code (2 atoms): 13 s on 8 vCPUs (AMD EPYC).", "RPBE relaxation of a clean slab, 2 runs (64 atoms): 40 to 179 s each on 16 vCPUs (AMD EPYC, Intel Xeon).", "search for sites and paths on the learned potential PET-OMat-S v1.0.0 (65 atoms): 151 s on 8 vCPUs (AMD EPYC).", "RPBE single points that steer the search in the DFT code, 8 runs (65 atoms): 109 to 819 s each on 16 vCPUs (AMD EPYC, AMD EPYC 9755, Intel Xeon, Intel Xeon Platinum 8375C).", "search for sites and paths on the learned potential PET-OMat-S v1.0.0, corrected to the DFT points so far, 7 runs (65 atoms): 185 to 426 s each on 8 vCPUs (AMD EPYC).", "RPBE points that settle a minimum, and its search for lower states, in the DFT code, 3 runs (65 atoms): 333 to 447 s each on 16 vCPUs (AMD EPYC, Intel Xeon).", "RPBE points that settle a saddle, and its search for lower states, in the DFT code, 3 runs (65 atoms): 370 to 543 s each on 16 vCPUs (AMD EPYC, Intel Xeon).", "RPBE single point of a clean slab, with the search for lower states, in the DFT code (64 atoms): 169 s on 16 vCPUs (AMD EPYC).", "RPBE states of a free atom in the DFT code (1 atoms): 30 s on 8 vCPUs (AMD EPYC).", "RPBE single points for the adatom's vibrations in the DFT code, 2 runs (65 atoms): 297 to 309 s each on 16 vCPUs (AMD EPYC).", "r²SCAN+rVV10 single point of a clean slab, with the search for lower states, in the DFT code (64 atoms): 656 s on 16 vCPUs (AMD EPYC).", "r²SCAN+rVV10 states of a free atom in the DFT code (1 atoms): 152 s on 8 vCPUs (AMD EPYC).", "r²SCAN+rVV10 points that settle a minimum, and its search for lower states, in the DFT code, 4 runs (65 atoms): 695 to 2,241 s each on 16 vCPUs (AMD EPYC, Intel Xeon).", "r²SCAN+rVV10 points that settle a saddle, and its search for lower states, in the DFT code, 2 runs (65 atoms): 1,209 to 1,357 s each on 16 vCPUs (AMD EPYC, Intel Xeon).", "r²SCAN+rVV10 single points that steer the search in the DFT code, 3 runs (65 atoms): 126 to 367 s each on 16 vCPUs (AMD EPYC)."]}